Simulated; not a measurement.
{"formula": "LaIr3Si2", "space_group": "Imma", "property": "Bader charges", "method": {"name": "r²SCAN, with Bader's analysis of the density", "program": "our DFT code", "known_error": "In our tests on over 100 crystals, our DFT code's and VASP's mean charges of an element differed by 0.01 e in the median, and by about 0.3 e at most, in perchlorates, where our DFT code's match a calculation with all the electrons."}, "notes": ["Sites are numbered by element in the order of the structure's list, and are given only where an element's atoms differ by 0.05 e or more.", "A Bader charge is not an oxidation state: in a salt it's usually smaller, and in an alloy it also counts how the atoms share the space.", "Our own script averages the atoms' charges, and gives any maximum of the density on a bond between two like atoms of a non-metal or metalloid to those atoms.", "Electrons between the atoms, as in an electride, count as an atom's unless the density has a maximum there.", "The values leave out spin–orbit coupling."], "values": {"mean_charges_e": {"La": 1.66, "Ir": -1.24, "Si": 1.03}, "charges_of_unlike_sites_e": {"Ir1": -1.12, "Ir2": -1.3}, "mean_basin_volumes_Å3": {"La": 19.4, "Ir": 20.3, "Si": 9.8}}, "structure": {"cell": {"a": 7.189, "b": 9.832, "c": 5.648}, "sites": [["La", "4e", 0, 0.25, 0.7221], ["Ir", "4c", 0.25, 0.25, 0.25], ["Ir", "8f", 0.2798, 0, 0], ["Si", "8h", 0, 0.0786, 0.2025]], "relaxed_in": "r²SCAN", "starting_structure": "a calculated one from the Open Quantum Materials Database"}, "ground_state": {"method": "r²SCAN", "program": "our DFT code", "energy_above_hull_meV_per_atom": 0, "magnetic_order": "none"}, "notes_on_the_results": {"notes": ["The remaining notes are on the crystal's structure and ground state.", "An estimate puts this formula's other structure higher. It rests on a stored DFT result in ABINIT's r²SCAN, shifted by a fit to the scale of our DFT code's r²SCAN. Only the shift depends on a structure that a learned potential relaxed."]}, "run_times": {"this_property": ["Our DFT code, r²SCAN single point with Bader charges (12 atoms, 576 k-points): 21 s on 16 vCPUs (AMD EPYC)."]}}